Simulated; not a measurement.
{"formula": "YCuSeS", "space_group": "P3m1", "property": "electronic permittivity and Born charges", "method": {"name": "HSE06 perturbation theory, with the ions held, on the structure from r²SCAN", "program": "dft", "known_error": "In our tests of HSE06 on 19 crystals without moments, the electronic permittivity was typically 2% from the measured one, and at worst 35% too low."}, "notes": ["The indices and the reflectance, at normal incidence, hold well below the gap and above the vibrations, and the polarisability is by Clausius and Mossotti's relation. A single permittivity is a mean over directions, and the single index and the reflectance follow from the mean electronic permittivity. The principal indices are listed lowest first, and the birefringence is their spread.", "Tensors have x along a and y in the plane of a and b, and a Born tensor is that of the atom at its site's listed position, with a row for each direction of the field.", "The structure's stability wasn't tested in HSE06.", "The remaining notes are on the crystal's structure and ground state.", "r²SCAN puts Cu's and Ag's filled d levels too high, so such a compound's gap is typically 0.6 to 1.1 eV too narrow, and can close."], "caution": "Some of these results are doubtful; see the notes after them.", "structure": {"cell": {"a": 4.033, "c": 6.194}, "sites": [["Y", "1a", 0, 0, 0], ["Cu", "1b", "1/3", "2/3", 0.413], ["Se", "1c", "2/3", "1/3", 0.2867], ["S", "1b", "1/3", "2/3", 0.7812]], "relaxed_in": "r²SCAN", "starting_structure": "a calculated one, made by putting other elements into a structure from the Materials Project or the Crystallography Open Database and relaxing it with the learned potential PET-OMat"}, "values": {"electronic_permittivity": 7.04, "refractive_index": 2.65, "principal_refractive_indices": [2.599, 2.68, 2.68], "birefringence": 0.08, "reflectance_below_the_gap": 0.205, "electronic_polarisability_Å3_per_formula_unit": 13.9, "electronic_permittivity_tensor": [[7.18, 0, 0], [0, 7.18, 0], [0, 0, 6.76]], "born_charges_e": [{"site": "Y", "mean": 3.78, "tensor": [[4.19, 0, 0], [0, 4.19, 0], [0, 0, 2.94]]}, {"site": "Cu", "mean": 0.85, "tensor": [[0.9, 0, 0], [0, 0.9, 0], [0, 0, 0.77]]}, {"site": "Se", "mean": -2.23, "tensor": [[-2.59, 0, 0], [0, -2.59, 0], [0, 0, -1.49]]}, {"site": "S", "mean": -2.41, "tensor": [[-2.5, 0, 0], [0, -2.5, 0], [0, 0, -2.22]]}]}, "ground_state": {"method": "r²SCAN", "program": "dft", "energy_above_hull_meV_per_atom": 3, "magnetic_order": "none"}, "notes_on_the_results": {"notes": ["Where the gap without exact exchange is narrow or closed, as it is here, HSE06's electronic permittivity can be far off."]}, "run_times": {"this_property": ["HSE06 single point (4 atoms, 75 k-points): 15 s on 16 vCPUs (Intel Xeon).", "HSE06 DFPT permittivity and Born charges with their ground state (4 atoms, 75 k-points, 384-point k-mesh for the field's response in a reduced basis, 864-point k-mesh for the sum of the electric susceptibility, 18-point k-mesh for the exact exchange in that response): 7.9 min on 16 vCPUs (Intel Xeon).", "Together these used 2.2 vCPU-hours."]}}